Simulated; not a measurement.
{"formula": "LaPdGa2", "space_group": "Cmmm", "property": "Bader charges", "method": {"name": "r²SCAN, with Bader's analysis of the density", "program": "our DFT code", "known_error": "In our tests on over 100 crystals, our DFT code's and VASP's mean charges of an element differed by 0.01 e in the median, and by about 0.3 e at most, in perchlorates, where our DFT code's match a calculation with all the electrons."}, "notes": ["Sites are numbered by element in the order of the structure's list, and are given only where an element's atoms differ by 0.05 e or more.", "A Bader charge is not an oxidation state: in a salt it's usually smaller, and in an alloy it also counts how the atoms share the space.", "Our own script averages the atoms' charges, and gives any maximum of the density on a bond between two like atoms of a non-metal or metalloid to those atoms.", "Electrons between the atoms, as in an electride, count as an atom's unless the density has a maximum there."], "structure": {"cell": {"a": 4.295, "b": 18.336, "c": 4.338}, "sites": [["La", "4i", 0, 0.3565, 0], ["Pd", "4j", 0, 0.0771, 0.5], ["Ga", "2a", 0, 0, 0], ["Ga", "2c", 0.5, 0, 0.5], ["Ga", "4j", 0, 0.2141, 0.5]], "relaxed_in": "r²SCAN", "starting_structure": "a calculated one from the Open Quantum Materials Database"}, "values": {"mean_charges_e": {"La": 1.56, "Pd": -1.01, "Ga": -0.27}, "charges_of_unlike_sites_e": {"Ga1": 0.03, "Ga2": 0.06, "Ga3": -0.59}, "mean_basin_volumes_Å3": {"La": 22.9, "Pd": 21.7, "Ga": 20.4}}, "ground_state": {"method": "r²SCAN", "program": "our DFT code", "energy_above_hull_meV_per_atom": 30, "magnetic_order": "none"}, "run_times": {"this_property": ["Our DFT code, r²SCAN single point with Bader charges (8 atoms, 540 k-points): 35 s on 4 vCPUs (AMD EPYC)."]}}